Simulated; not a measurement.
{"formula": "LaAuTe2", "space_group": "Pbcm", "property": "refractive index and optical absorption", "method": {"name": "r²SCAN+rVV10 by independent particles, moved to HSE06's gap, without excitons, local fields, phonons or spin–orbit coupling", "program": "dft", "known_error": "In our tests on 54 crystals with direct gaps over 1.2 eV, it missed the refractive index measured below the gap by 3% on average, while Abbe numbers were about a quarter too high, and absorption near the edge was often only half the measured."}, "notes": ["If p, d or f levels of Au and Te form a band edge, spin–orbit coupling mixes them, which can brighten a weak or forbidden transition, though not one that parity forbids, and can shrink the spread between polarisations. r²SCAN+rVV10 misplaces the f levels of La, so the transitions from or to them are unreliable.", "The onsets share the error of HSE06's gap. In our tests on 150 semiconductors to which it gave 1 to 4 eV, HSE06 missed the measured gap by 0.3 eV on average, and was up to about 1 eV too narrow in ionic ones.", "The remaining notes are on the crystal's structure and ground state.", "Without spin–orbit coupling, a narrow gap in r²SCAN+rVV10 of a compound of Sb, Te, Hg or Tl can be too wide as well as too narrow.", "With spin–orbit coupling a gap in r²SCAN+rVV10 is usually too narrow, so it needn't be nearer the real one than the gap without."], "caution": "Some of these results are doubtful; see the notes after them.", "structure": {"cell": {"a": 6.837, "b": 8.085, "c": 8.445}, "sites": [["La", "4d", 0.1765, 0.0449, 0.25], ["Au", "4c", 0.4927, 0.25, 0], ["Te", "4c", 0.9083, 0.25, 0], ["Te", "4d", 0.3655, 0.4229, 0.25]], "relaxed_in": "r²SCAN+rVV10", "starting_structure": "a calculated one from the Open Quantum Materials Database"}, "values": {"refractive_index_at_long_wavelengths": 3.53, "electronic_permittivity": 12.5, "refractive_index_at_589_nm": 4.48, "refractive_index_at_589_nm_by_polarisation": {"along a": 4.29, "along b": 4.31, "along c": 4.85}, "birefringence_at_long_wavelengths": 0.31, "birefringence_at_589_nm": 0.558, "abbe_number": null, "onset_of_direct_absorption_at_1_per_μm_eV": 1.38, "onset_above_band_gap_eV": 0.14, "onset_of_direct_absorption_at_10_per_μm_eV": 1.9, "direct_absorption_at_589_nm_per_μm": 21, "efficiency_of_an_ideal_solar_cell_0.5_μm_thick_by_direct_absorption_percent": 28.1}, "ground_state": {"method": "r²SCAN+rVV10", "program": "dft", "energy_above_hull_meV_per_atom": 25, "magnetic_order": "none"}, "notes_on_the_results": {"notes": ["Every transition is moved up by 0.25 eV, which makes the least direct gap 1.32 eV, as in HSE06. The band gap in HSE06 is 1.24 eV, and without phonons nothing is absorbed between the two.", "The transition across r²SCAN+rVV10's least direct gap, at Γ, is weak: its Kane energy 2|p|²/m is 0.96 eV, as a mean over polarisations (0.00 along a, 2.9 along b and 0.00 along c). The first transition at that point whose mean Kane energy is 1 eV or more lies 1.40 eV higher.", "Some polarisation reaches 1 per μm at 1.34 eV, and at 1.84 eV all of them do, a spread of 0.50 eV. By axis, it is first reached at 1.84 eV along a, 1.34 eV along b and 1.37 eV along c.", "Up to 8 eV, the mean ε₂, smoothed, has a peak of 20 at 3.0 eV.", "Light of 589 nm lies above the direct gap, so the index there is the real part of a complex one, which we haven't tested and which can change fast with the wavelength. The mean index doesn't rise from 656 nm to 486, where it is 4.61 and 4.34, so it has no Abbe number.", "Sunlight (AM1.5G) offers 38.2 mA/cm² above the band gap of 1.24 eV, of which a film 500 nm thick on a mirror, with no reflection at its front, absorbs 32.5 by direct transitions. With only the radiative loss of a perfect absorber with that gap, a film's efficiency would be 28.1%.", "Spin–orbit coupling, which is left out, narrows the least direct gap by 0.20 eV, and may move the onsets by as much."]}, "run_times": {"this_property": ["HSE06 single point with band energies (16 atoms, 36 k-points, bands at 7 k-points): 49 s on 32 vCPUs (AMD EPYC).", "r²SCAN+rVV10 single point with independent-particle optics, 2 runs (16 atoms, 36 k-points): 45 s (1 k-point for the optics, 74 empty bands) and 13 min (131 empty bands) on 4 vCPUs (AMD EPYC).", "Together these used 81 vCPU-minutes."]}}